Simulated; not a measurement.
{"formula": "Na2LaSmS4", "space_group": "P2/m", "property": "effective masses", "method": {"name": "r²SCAN without spin–orbit coupling or phonons, as the bare bands' conductivity masses, averaged over each edge's carriers at 300 K", "program": "Our DFT code and BoltzTraP2 26.3.1", "known_error": "We have no test with 4f electrons in the core, and in our tests against HSE06 with spin–orbit coupling, r²SCAN's mean masses were 8% off for the electrons of 12 semiconductors and 13% off for the holes of nine, which were mostly too light."}, "notes": ["A carrier's mass is the harmonic mean over directions.", "The distance to the next band is the least at one k-point, among the states within 0.1 eV of the edge.", "Real 4f levels, which are left out, can lie within the gap, and then take the place of a band edge.", "Coordinates of k are in the reciprocal axes of the conventional cell.", "The remaining notes are on the crystal's structure and ground state.", "Sm is calculated as trivalent, with its 4f electrons held in the core, so their moment and levels are left out. Its PAW file is pslibrary's, regenerated with an added f projector that was set by agreement with VASP.", "Sm's empty 4f level may really lie below the conduction band, and narrow the gap.", "The gap in r²SCAN is usually too narrow, unless a real 4f level lies inside it."], "structure": {"cell": {"a": 7.047, "b": 4.142, "c": 7.18, "beta": 109.85}, "sites": [["Na", "1a", 0, 0, 0], ["Na", "1f", 0, 0.5, 0.5], ["La", "1e", 0.5, 0.5, 0], ["Sm", "1g", 0.5, 0, 0.5], ["S", "2m", 0.2641, 0, 0.7476], ["S", "2n", 0.2667, 0.5, 0.2619]], "relaxed_in": "r²SCAN", "starting_structure": "a calculated one from the Alexandria database"}, "values": {"electron_mass_mₑ": 0.65, "electron_masses_by_direction_mₑ": {"at 15° from c": 0.56, "along b": 0.65, "at 15° from the normal to the bc plane": 0.79}, "electron_density_of_states_mass_mₑ": 0.82, "effective_density_of_conduction_states_at_300_K_per_cm3": 1.9e+19, "conduction_bottom_at": "zone-boundary point k = (0.5, 0.5, −0.5)", "distance_to_the_next_conduction_band_eV": 0.08, "hole_mass_mₑ": 1.6, "hole_masses_by_direction_mₑ": {"at 2° from the normal to the bc plane": 1.0, "at 2° from c": 2.2, "along b": 2.3}, "hole_density_of_states_mass_mₑ": 4.8, "effective_density_of_valence_states_at_300_K_per_cm3": 2.6e+20, "valence_top_at": "near k = (0.07, 0.06, −0.23)", "distance_to_the_next_valence_band_eV": 0.0}, "ground_state": {"method": "r²SCAN", "program": "our DFT code", "energy_above_hull_meV_per_atom": 4, "magnetic_order_without_4f_moments": "none"}, "run_times": {"this_property": ["Our DFT code, r²SCAN single point with band energies, 3 runs (8 atoms, 54 k-points): from 8 s (bands at 10 k-points) to 13 s (bands at 78 k-points) on 4 vCPUs (Intel Xeon), summing to 33 s.", "Our DFT code, r²SCAN single point with band energies, 4 runs (8 atoms, 54 k-points): from 8 s to 16 s (both of those: bands at 320 k-points) on 16 vCPUs (Intel Xeon), summing to 48 s.", "BoltzTraP2, band interpolation and Boltzmann transport (8 atoms, 6 bands, 594 irreducible k-points): 24 s on 4 vCPUs (AMD EPYC).", "Together these used 17 vCPU-minutes."]}}